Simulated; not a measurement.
{"material": "amorphous HfAl₂O₅", "defect": "S in place of Al", "method": "These results are calculated by density functional theory, in the hybrid HSE06 unless a key names another functional. The film is modelled by 6 periodic cells, with no surface, which were chosen from 8 for a low energy and a wide gap. First the learned potential PET-MAD-S 1.6 quenched them from the melt at about 70 K/ps, with springs to keep hot anions from pairing. r²SCAN then aged each by keeping whichever of over 100 local disturbances lowered it, and r²SCAN+rVV10 relaxed it to zero stress. Plain r²SCAN then relaxed its atoms once more. Each site is a random Al atom of a cell. The film only relaxes about the defect, and isn't melted or annealed with it, so an impurity that was there during growth may be bonded otherwise. Our plane-wave PAW DFT code relaxed each charge at fixed volume and spin, first in r²SCAN (500 eV) from distorted starts and from the neighbouring charges' structures, and then in HSE06 (450 eV) from the best of those, at the k-point (¼, ¼, ¼), with Γ too for the band edges. Spin–orbit coupling and zero-point motion are left out. Charged cells have Kumagai and Oba's correction, and vertical levels that of Gake et al., both in our own code, with the film's dielectric constants from perturbation theory in r²SCAN, at Γ in one to three of its cells.", "known_error": "In our tests, mostly on vacancies, H and main-group guests in oxides and nitrides, a site's thermodynamic level in HSE06 moved by 0.05 eV in VASP at the same structures (root mean square), by 0.2 in a cell four times as large, and by 0.2 with 60% more starts, which moved a mean of six sites by 0.1. Most hardly moved, and a few by 1 eV or more. Those starts moved HSE06's vertical levels by 0.4 eV, and formation energies in both HSE06 and r²SCAN by 0.2, apart from two sites in Si₃N₄. Where we compared them, HSE06's gaps of such cells lay from about 1.5 eV under measured ones (SiO₂ and AlN) to about 1 over (Nb₂O₅), so whether a level near an edge is in a real film's gap isn't settled.", "check_against_measurements": "In HSE06, eleven vertical levels in amorphous oxides were 0.9 eV from measured absorption, photoemission and detrapping energies (root mean square), which misses our bar of 0.6, though an absorption also has the attraction that these leave out. The error in a change was 1.2 eV, against 2.1 for predicting none. HSE06's thermodynamic levels in two silicate glasses failed against redox potentials in melts: under 80% of pairs were in order, and changes were worse than predicting none. A melt compensates each charge and these cells don't, and the errors follow the defect's charge, by about 1 eV for each unit.", "definitions": "A level is the Fermi level at which two relaxed charges are equal in energy, whatever barrier lies between them. A vertical level keeps the atoms of its first charge, and has no attraction between electron and hole. Each method's edges are its own highest filled and lowest empty levels of the same cell with nothing added. They can be tail states, and they and the film's own traps can lie on the miscoordinated atoms that a fast quench leaves. U is the level at which a charge gains an electron less that at which it loses one. It is given only at sites where every carrier is on or beside the defect, and the spin on the S changes in both steps with no bond between anions made or broken, so its mean needn't be the difference of the mean levels. A carrier counts as spread if under about half of it lies in a sphere of 15 atoms' volume. So small a cell can't hold a shallow, hydrogen-like state. A state with no unpaired electron is spin-restricted. Each method has its own state of each charge, which is the lowest that it found, except that one with a spread carrier has to be 0.7 eV lower to count, and one with a carrier trapped elsewhere 0.5 eV. Charges that weren't tried can be lower, as the film itself can trap further carriers. A bond is any contact within 0.45 Å of the covalent radii's sum that no third atom bridges at over 80°. Formation energies have the Fermi level at the method's own valence edge, and exchange atoms with orthorhombic S₈ and fcc Al. They leave out what the glass itself gained, where undoing the defect shows a gain. If the S held all the change, its formal valence would be the charge plus 3. An atom's spin or share is that in its Voronoi cell.", "charges_tried": ["+3", "+2", "+1", "0"], "site": "5 of 6", "place_angstrom": [10.14, 5.83, 8.77], "bonds_of_the_Al_that_was_there_in_r2scan": "O at 1.78, O at 1.78, O at 1.79, O at 1.82, O at 2.21 Å", "the_host_cells_atoms_by_number_of_bonds_in_r2scan": {"Al": {"4": 15, "5": 12, "6": 1}, "Hf": {"5": 1, "6": 10, "7": 3}, "O": {"2": 6, "3": 56, "4": 8}}, "structure_before_relaxing_made_from_the_r2scan_host": {"lattice_angstrom": [[10.618, 0.159, -0.004], [0.159, 11.308, 0.23], [-0.005, 0.229, 10.898]], "positions_angstrom": {"Al1": [0.99, 9.96, 5.15], "Al2": [2.52, 11.26, 3.13], "Al3": [4.6, 9.72, 4.42], "Al4": [9.24, 10.96, 9.61], "Al5": [4.25, 2.27, 3.97], "Al6": [3.45, 5.4, 7.94], "Al7": [0.37, 10.29, 1.71], "Al8": [7.95, 9.86, 1.03], "Al9": [1.33, 5.86, 6.26], "Al10": [2.02, 4.98, 10.68], "Al11": [8.77, 0.58, 6.3], "Al12": [4.76, 6.37, 10.6], "Al13": [8.96, 1.45, 0.62], "Al14": [5.3, 5.09, 2.77], "Al15": [1.32, 0.73, 10.4], "Al16": [6.18, 1.04, 2.01], "Al17": [0.28, 8.64, 10.12], "Al18": [4.34, 3.21, 1.13], "Al19": [1.11, 1.17, 5.49], "Al20": [1.08, 3.37, 8.15], "Al21": [9.32, 8.65, 3.55], "Al22": [3.36, 9.65, 9.55], "Al23": [3.46, 7.29, 4.1], "Al24": [6.49, 0.38, 4.96], "Al25": [2.28, 7.64, 0.85], "Al26": [2.99, 8.5, 6.92], "Al27": [2.62, 1.19, 8.22], "Hf28": [7.99, 7.47, 10.2], "Hf29": [9.93, 8.75, 7.07], "Hf30": [6.82, 5.94, 7.63], "Hf31": [9.13, 1.92, 3.62], "Hf32": [6.51, 9.34, 7.4], "Hf33": [1.32, 2.82, 2.35], "Hf34": [6.52, 7.05, 4.59], "Hf35": [5.72, 0.67, 9.84], "Hf36": [5.57, 2.73, 7.17], "Hf37": [8.48, 2.88, 8.6], "Hf38": [5.12, 9.12, 1.51], "Hf39": [1.18, 5.87, 3.1], "Hf40": [9.1, 4.32, 5.71], "Hf41": [8.8, 5.41, 2.33], "O42": [9.84, 7.03, 2.91], "O43": [-0.4, 8.75, 5.03], "O44": [10.76, 5.18, 5.09], "O45": [4.16, 9.29, 8.01], "O46": [4.97, 4.94, 0.99], "O47": [6.89, 5.74, 3.03], "O48": [3.45, 5.52, 9.72], "O49": [10.42, 11.64, 10.9], "O50": [6.49, 10.65, 1.79], "O51": [8.18, 5.79, 0.59], "O52": [8.33, 10.14, 6.82], "O53": [2.52, 7.51, 2.63], "O54": [5.89, 7.5, 6.52], "O55": [1.64, 2.17, 9.41], "O56": [6.76, 1.24, 6.45], "O57": [10.59, 6.75, 7.27], "O58": [5.05, 4.78, 7.62], "O59": [10.23, 1.65, 1.87], "O60": [4.64, 5.96, 4.13], "O61": [2.31, 4.28, 3.22], "O62": [3.49, 8.68, 5.24], "O63": [6.07, 6.77, 9.51], "O64": [2.81, 6.82, 7.22], "O65": [4.97, 3.37, 2.82], "O66": [10.62, 11.42, 5.97], "O67": [7.7, 8.43, 4.06], "O68": [5.77, 10.23, 5.6], "O69": [8.99, 0.97, 8.14], "O70": [7.84, 5.96, 5.76], "O71": [7.95, 7.96, 8.06], "O72": [8.13, 0.37, 4.42], "O73": [9.1, 2.97, 10.39], "O74": [4.14, 7.57, 0.55], "O75": [10.39, 9.83, 8.73], "O76": [0.83, 8.78, 0.91], "O77": [2.26, -0.05, 4.84], "O78": [2.14, 8.4, 9.92], "O79": [8.38, 5.52, 8.87], "O80": [8.55, 3.84, 3.77], "O81": [9.14, 2.3, 5.74], "O82": [1.06, 10.2, 3.36], "O83": [5.16, 8.28, 3.45], "O84": [6.88, 8.38, 0.8], "O85": [0.81, 4.68, 9.48], "O86": [9.29, 9.92, 2.24], "O87": [1.63, 1.9, 6.98], "O88": [1.64, 6.0, 0.91], "O89": [4.33, 1.43, 8.38], "O90": [7.76, 1.75, 1.97], "O91": [5.18, 1.71, 0.68], "O92": [10.57, 4.48, 2.12], "O93": [4.48, 10.43, 10.74], "O94": [1.75, 0.12, 1.15], "O95": [4.0, 10.35, 2.89], "O96": [7.82, 0.41, 10.65], "O97": [10.08, 7.26, 9.83], "O98": [0.55, 2.11, 4.11], "O99": [2.31, 11.07, 9.36], "O100": [10.04, 3.94, 7.63], "O101": [2.12, 4.47, 7.22], "O102": [8.93, 9.39, 10.57], "O103": [7.35, 3.9, 7.08], "O104": [2.63, 3.32, 0.68], "O105": [5.53, 1.03, 3.66], "O106": [4.38, 2.61, 5.63], "O107": [2.01, 6.57, 4.81], "O108": [2.95, 1.66, 2.95], "O109": [6.58, 10.49, 9.0], "O110": [6.56, 2.34, 9.05], "O111": [1.36, 9.09, 6.71], "S112": [10.14, 5.83, 8.77]}}, "gap_in_hse06_ev": 5.74, "gap_in_r2scan_ev": 4.64, "levels": [{"charges": "+3/+2", "above_valence_edge_in_hse06_ev": 3.81, "below_conduction_edge_in_hse06_ev": 1.93, "above_valence_edge_in_r2scan_ev": 2.67}, {"charges": "+2/+1", "above_valence_edge_in_hse06_ev": 1.38, "below_conduction_edge_in_hse06_ev": 4.36, "above_valence_edge_in_r2scan_ev": 0.64}, {"charges": "+1/0", "above_valence_edge_in_hse06_ev": 3.8, "below_conduction_edge_in_hse06_ev": 1.94, "above_valence_edge_in_r2scan_ev": 2.8}, {"charges": "+3/+1", "above_valence_edge_in_hse06_ev": 2.59, "below_conduction_edge_in_hse06_ev": 3.15, "above_valence_edge_in_r2scan_ev": 1.66}], "vertical_levels": [{"from_charge": "+2", "to_charge": "+3", "above_valence_edge_in_hse06_ev": -0.52, "below_conduction_edge_in_hse06_ev": 6.26, "notes_on_hse06": ["Here it lies within the valence band."]}, {"from_charge": "+2", "to_charge": "+1", "above_valence_edge_in_hse06_ev": 3.36, "below_conduction_edge_in_hse06_ev": 2.38}, {"from_charge": "+1", "to_charge": "+2", "above_valence_edge_in_hse06_ev": 0.03, "below_conduction_edge_in_hse06_ev": 5.71}, {"from_charge": "0", "to_charge": "+1", "above_valence_edge_in_hse06_ev": 0.54, "below_conduction_edge_in_hse06_ev": 5.2}], "u_by_charge_in_hse06_ev": {"+2": -2.43, "+1": 2.42}, "states_in_hse06": [{"charge": "+3", "unpaired_electrons": 0, "lowest_of_the_charges_tried_at_fermi_levels": "below 2.59 eV", "formation_energy_in_r2scan_ev": 2.73, "correction_included_in_hse06_ev": 1.26, "bonds_of_the_added_S": "O at 1.46, O at 1.47, O at 1.48, O at 1.49 Å", "unpaired_electrons_tried_in_either_method": [0], "starts": {"HSE06": 1, "r²SCAN": 8}, "largest_force_ev_per_angstrom": 0.026, "relaxed_positions_of_atoms_that_moved_over_0.15_angstrom": {"Al1": [1.57, 9.48, 4.8], "Al2": [2.58, 11.33, 2.99], "Al7": [0.25, 10.5, 1.7], "Al9": [1.46, 5.74, 6.24], "Al11": [8.57, 0.71, 6.33], "Al13": [8.75, 1.51, 0.68], "Al17": [0.36, 8.9, 10.13], "Al19": [1.08, 0.85, 5.36], "Al20": [1.1, 3.05, 7.7], "Al21": [9.44, 8.55, 3.47], "Al23": [3.55, 7.18, 4.03], "Hf28": [7.82, 7.62, 10.28], "Hf29": [10.11, 9.47, 6.74], "Hf33": [1.29, 2.65, 2.28], "O42": [9.88, 6.88, 2.86], "O43": [-0.05, 8.62, 4.83], "O49": [10.54, 11.54, 10.76], "O51": [8.32, 5.87, 0.45], "O52": [8.2, 10.21, 6.8], "O55": [1.63, 2.2, 9.19], "O57": [10.75, 6.64, 7.58], "O59": [10.0, 1.18, 1.89], "O61": [2.27, 4.14, 3.14], "O62": [3.3, 8.65, 5.1], "O63": [6.07, 6.6, 9.62], "O66": [10.46, 11.33, 6.13], "O67": [7.88, 8.39, 4.15], "O71": [7.67, 7.9, 8.2], "O76": [0.89, 8.93, 0.91], "O77": [2.37, -0.22, 4.73], "O79": [8.92, 5.63, 8.79], "O82": [1.21, 10.21, 3.19], "O85": [0.58, 5.05, 9.5], "O87": [1.75, 1.67, 6.75], "O90": [7.6, 1.92, 1.99], "O92": [10.56, 4.3, 2.05], "O94": [1.74, 0.56, 1.11], "O98": [0.49, 1.83, 4.01], "O100": [10.08, 3.66, 7.53], "O103": [7.42, 4.0, 7.29], "O107": [2.15, 6.37, 4.78], "O111": [1.52, 9.19, 6.67], "S112": [10.27, 6.18, 8.89]}}, {"charge": "+2", "unpaired_electrons": 1, "carriers": "on or beside the defect", "formation_energy_in_r2scan_ev": 5.4, "correction_included_in_hse06_ev": 0.58, "bonds_of_the_added_S": "O at 1.50, O at 1.52, O at 1.53 Å", "atoms_with_most_spin": [{"atom": "O57", "spin": 0.45, "from_the_added_atom_angstrom": 2.2, "bonds": "Al at 1.86, Hf at 2.14 Å"}, {"atom": "S112", "spin": 0.28}, {"atom": "O85", "spin": 0.13, "from_the_added_atom_angstrom": 1.5, "bonds": "S at 1.52, Al at 1.82 Å"}], "other_minima": [{"uncorrected_energy_over_this_in_hse06_ev": 0.07, "unpaired_electrons": 1}], "unpaired_electrons_tried_in_either_method": [1], "starts": {"HSE06": 2, "r²SCAN": 21}, "largest_force_ev_per_angstrom": 0.044, "relaxed_positions_of_atoms_that_moved_over_0.15_angstrom": {"Al1": [1.56, 9.59, 4.82], "Al2": [2.61, 11.36, 2.96], "Al7": [0.29, 10.5, 1.69], "Al13": [8.8, 1.46, 0.67], "Al15": [1.31, 0.84, 10.29], "Al17": [0.37, 8.82, 10.13], "Al18": [4.19, 3.12, 1.26], "Al19": [1.07, 0.88, 5.38], "Al20": [1.08, 3.11, 7.71], "Al21": [9.47, 8.57, 3.48], "Hf28": [7.84, 7.55, 10.28], "Hf29": [10.19, 9.25, 6.81], "Hf30": [6.71, 6.03, 7.6], "Hf33": [1.27, 2.67, 2.28], "O43": [0.0, 8.66, 4.79], "O46": [4.82, 4.85, 1.04], "O51": [8.3, 5.81, 0.49], "O55": [1.6, 2.22, 9.18], "O57": [10.62, 7.17, 7.08], "O59": [10.05, 1.23, 1.9], "O61": [2.27, 4.14, 3.14], "O62": [3.31, 8.7, 5.09], "O63": [6.07, 6.53, 9.65], "O66": [10.52, 11.28, 6.09], "O67": [7.9, 8.37, 4.15], "O71": [7.62, 7.88, 8.23], "O76": [0.9, 8.93, 0.9], "O77": [2.41, -0.13, 4.69], "O79": [8.84, 5.63, 8.84], "O82": [1.24, 10.25, 3.18], "O85": [0.44, 4.92, 9.74], "O87": [1.75, 1.74, 6.75], "O90": [7.64, 1.84, 1.99], "O92": [10.56, 4.32, 2.07], "O94": [1.75, 0.54, 1.09], "O98": [0.51, 1.86, 4.02], "O100": [10.05, 3.7, 7.54], "O101": [1.98, 4.54, 7.31], "O103": [7.39, 3.97, 7.29], "O107": [2.12, 6.41, 4.8], "O111": [1.59, 9.33, 6.67], "S112": [10.26, 6.08, 8.92]}}, {"charge": "+1", "unpaired_electrons": 0, "carriers": "on or beside the defect", "lowest_of_the_charges_tried_at_fermi_levels": "above 2.59 eV and below 3.80 eV", "formation_energy_in_r2scan_ev": 6.05, "correction_included_in_hse06_ev": 0.14, "bonds_of_the_added_S": "O at 1.53, O at 1.54, O at 1.58 Å", "unpaired_electrons_tried_in_either_method": [0, 2], "starts": {"HSE06": 1, "r²SCAN": 31}, "largest_force_ev_per_angstrom": 0.018, "relaxed_positions_of_atoms_that_moved_over_0.15_angstrom": {"Al1": [1.59, 9.68, 4.78], "Al2": [2.67, 11.4, 2.89], "Al7": [0.32, 10.47, 1.66], "Al9": [1.2, 6.05, 6.26], "Al12": [4.65, 6.23, 10.67], "Al15": [1.3, 0.86, 10.27], "Al18": [4.15, 3.07, 1.35], "Al19": [1.1, 0.94, 5.37], "Al20": [1.08, 3.15, 7.7], "Al21": [9.47, 8.61, 3.47], "Hf29": [10.25, 9.26, 6.77], "Hf30": [6.69, 6.02, 7.63], "Hf33": [1.25, 2.7, 2.27], "O43": [0.02, 8.83, 4.71], "O46": [4.78, 4.83, 1.08], "O48": [3.29, 5.52, 9.72], "O55": [1.59, 2.24, 9.16], "O57": [10.64, 7.37, 6.89], "O59": [10.1, 1.27, 1.93], "O62": [3.33, 8.75, 5.06], "O63": [6.07, 6.47, 9.67], "O65": [5.09, 3.33, 2.92], "O67": [7.91, 8.37, 4.15], "O71": [7.59, 7.86, 8.26], "O76": [0.89, 8.92, 0.85], "O77": [2.43, -0.03, 4.63], "O79": [8.76, 5.55, 8.98], "O82": [1.32, 10.27, 3.1], "O85": [0.35, 4.8, 9.95], "O87": [1.78, 1.79, 6.74], "O94": [1.79, 0.56, 1.04], "O95": [4.06, 10.36, 2.75], "O98": [0.53, 1.94, 4.04], "O100": [10.03, 3.7, 7.56], "O101": [1.94, 4.61, 7.32], "O103": [7.36, 3.97, 7.3], "O108": [3.11, 1.78, 2.82], "O111": [1.65, 9.46, 6.63], "S112": [10.25, 5.93, 8.99]}}, {"charge": "0", "unpaired_electrons": 1, "carriers": "on or beside the defect", "lowest_of_the_charges_tried_at_fermi_levels": "above 3.80 eV", "formation_energy_in_r2scan_ev": 8.85, "bonds_of_the_added_S": "O at 1.54, O at 1.55 Å", "atoms_with_most_spin": [{"atom": "S112", "spin": 0.61}, {"atom": "O85", "spin": 0.15, "from_the_added_atom_angstrom": 1.5, "bonds": "S at 1.54, Al at 1.77 Å"}], "unpaired_electrons_tried_in_either_method": [1], "starts": {"HSE06": 1, "r²SCAN": 26}, "largest_force_ev_per_angstrom": 0.04, "relaxed_positions_of_atoms_that_moved_over_0.15_angstrom": {"Al1": [1.58, 9.66, 4.8], "Al2": [2.65, 11.4, 2.93], "Al7": [0.25, 10.49, 1.72], "Al9": [1.22, 6.04, 6.28], "Al10": [2.03, 5.01, 10.84], "Al11": [8.69, 0.71, 6.43], "Al15": [1.29, 0.89, 10.31], "Al17": [0.29, 8.84, 10.12], "Al18": [4.29, 3.13, 1.26], "Al19": [1.07, 0.93, 5.39], "Al20": [1.02, 3.16, 7.75], "Al21": [9.45, 8.59, 3.49], "Hf28": [7.84, 7.41, 10.17], "Hf29": [10.22, 9.26, 6.79], "Hf37": [8.42, 3.27, 8.84], "O43": [0.0, 8.8, 4.73], "O48": [3.3, 5.57, 9.75], "O55": [1.6, 2.27, 9.2], "O57": [10.65, 7.34, 6.95], "O59": [10.05, 1.11, 1.94], "O62": [3.33, 8.75, 5.07], "O63": [5.92, 6.76, 9.6], "O66": [10.52, 11.36, 6.11], "O67": [7.9, 8.41, 4.19], "O69": [8.91, 1.14, 8.2], "O71": [7.68, 7.86, 8.15], "O73": [9.16, 2.98, 10.58], "O76": [0.86, 8.96, 0.89], "O77": [2.4, -0.06, 4.68], "O79": [8.05, 5.34, 8.97], "O82": [1.31, 10.26, 3.12], "O85": [0.52, 4.81, 9.93], "O87": [1.73, 1.8, 6.77], "O94": [1.78, 0.64, 1.08], "O98": [0.55, 1.9, 4.01], "O100": [9.99, 3.77, 7.57], "O101": [1.92, 4.6, 7.34], "O107": [2.14, 6.43, 4.83], "O108": [3.11, 1.76, 2.9], "O111": [1.63, 9.41, 6.64], "S112": [10.64, 6.08, 8.98]}}]}